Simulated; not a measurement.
{"fragment": "SiHOC(CH3)(CHC(CH3)(O))", "formula": "SiC5H8O2", "face": "PtSi(011)", "about": "Part of a network of reactions for the thermal atomic layer deposition of PtSi on itself. The slab was cut from the crystal at rev-vdW-DF2's lattice (a = 5.657, b = 3.626, c = 5.967 Å), and is 8.2 Å thick, with its lowest 50% of atoms held and Si outermost. In rev-vdW-DF2 it had the lowest surface energy of 37 endings of 9 low-index faces that aren't polar, each in its smallest cell, at chemical potentials midway between those of the film's equilibria with its two neighbouring solids. In rev-vdW-DF2's tests of this slab with Cl, CO and an adatom, a finer k-mesh than the energies' moved an energy of adsorption by up to 0.02 eV (1.4%), and more held layers by 0.11 eV (9.7%), where the percentages are of those energies' mean size.", "method": "Plane-wave PAW DFT. rev-vdW-DF2 made the structures and vibrations, from starts that learned potentials proposed, and r²SCAN+rVV10, optB88-vdW and RPBE are single points on those structures. optB88-vdW is close kin to rev-vdW-DF2, so their agreement shows little, and RPBE has no dispersion, so it binds large fragments too weakly. A star marks what is adsorbed. Each fragment is alone in its cell on a clean face, where a film that grows is crowded and rough. Energies are electronic, with no zero-point energy unless they say so. The slab is Pt48Si48, with its lowest 48 atoms held, in a cell of 1.58 nm² by 25 Å, with a dipole correction. Its k-mesh is 2×2 shifted for structures and 2×2 shifted for energies, which are extrapolated from a Gaussian smearing of 0.2 eV. Each energy had a search for lower electronic states. rev-vdW-DF2's also tested for a magnet, and the other methods have spin only where it found one. Free molecules and solids were relaxed in rev-vdW-DF2 too, in cells and meshes of their own, and each method has one cutoff for them and the slab. Atoms count as bonded within 1.22 times the sum of their covalent radii plus 0.1 Å, and hollows of different stacking aren't told apart. Wavenumbers are with the slab held still, so by the reduced mass the stretch of a bond to one of its atoms is too low, by up to about half where that atom is much the lighter.", "search": "The learned potential PET-MAD relaxed 64 starts, which were made by docking it at random sites. It then tried 32 changes to the lowest. Another learned potential relaxed 96 more starts. DFT relaxed 4 of the proposed structures.", "known_errors": ["Against 9 binding energies of H, O and small molecules on Ru, Rh and Ir, derived from measurements, the mean absolute error was 0.33 eV (29% of the mean size) in rev-vdW-DF2, 0.49 (43%) in r²SCAN+rVV10, 0.33 (29%) in optB88-vdW and 0.29 (25%) in RPBE. In rev-vdW-DF2, all of them were too strong. RPBE's error is mostly that of NH₃ and two alkanes, which it binds too weakly or not at all. In rev-vdW-DF2, 7 differences between them of over 0.2 eV (0.61 on average) were 25% off, and 100% had the right sign. So rev-vdW-DF2 missed our pass mark (0.2 eV and 25%, with differences under 50% off and 85% right in sign). Trends between faces are barely tested. No measured case had a halogen, a precursor or a large ligand, or was on Mo or a compound.", "A random 75 early fragments were searched again, about three times as hard and from another seed. In rev-vdW-DF2 that found a state over 0.1 eV lower (3% of a mean formation energy) in 6 of them, by at most 0.8 eV. The larger ones among them had had about 50 to 65 starts on PET-MAD, where later ones have 112."], "first_starts_that_became_something_else_on_PET-MAD": {"cyclo[C(CH3)CHC(CH3)OSiHO]*": 6, "SiOC(CH3)(CHC(CH3)(O))* + H*": 2, "cyclo[C(CH3)(O)CHC(CH3)OSiH]*": 1, "cyclo[C(CH3)CH(C(CH3)(O))SiHO]*": 1, "others": 1}, "formation_energy_eV": {"reaction": "5 CH4(g) + 2 H2O(g) + SiH4(g) → SiHOC(CH3)(CHC(CH3)(O))* + 10 H2(g)", "rev-vdW-DF2": 2.46, "r²SCAN+rVV10": 2.7, "optB88-vdW": 2.35, "RPBE": 4.97, "range": "2.62 eV, 84% of their mean size (0.35 eV without RPBE)", "signs": "agree"}, "in_rev-vdW-DF2": {"bonded": "O to 1 Si; C to 1 Si; Si to 1 Pt and 1 Si", "bonds_to_the_slab_Å": {"O6–Si(s)": [1.69], "C9–Si(s)": [2.0], "Si15–Si(s)": [2.35], "Si15–Pt(s)": [2.39]}, "own_bonds_Å": {"C1–C5": 1.49, "C5–O6": 1.4, "C5–C7": 1.35, "C7–C9": 1.49, "C9–C10": 1.52, "C9–O14": 1.43, "O14–Si15": 1.67, "Si15–H16": 1.49}, "bader_charge_e": -0.78, "bader_charges_e": {"C1": 0.03, "C5": 0.43, "O6": -1.33, "C7": -0.06, "C9": -0.04, "C10": 0.03, "O14": -1.32, "Si15": 1.93}, "work_function_eV": {"clean": 5.07, "with_it": 4.77}, "d_band_centre_of_the_bonded_atoms_when_clean_eV": -3.28, "largest_move_of_a_slab_atom_Å": 0.16, "poses_and_their_eV_above_it_on_the_structures_mesh": [["O to 1 Si; C to 1 Si; Si to 1 Pt and 1 Si", 0.0], ["O to 1 Si; C to 1 Si; Si to 2 Pt", 0.03], ["O to 1 Si; C to 1 Si; Si to 2 Pt", 0.12], ["O to 1 Si; C to 1 Si; Si to 2 Pt and 1 Si", 0.17]], "structure_Å": "C1 0.00 0.00 2.56; H2 0.13 0.75 3.35; H3 -0.56 0.49 1.74; H4 -0.58 -0.84 2.95; C5 1.34 -0.44 2.09; O6 2.13 0.61 1.60; C7 1.89 -1.68 2.08; H8 2.96 -1.71 1.84; C9 1.27 -3.02 1.89; C10 2.06 -4.18 2.49; H11 3.12 -4.13 2.17; H12 2.03 -4.12 3.59; H13 1.65 -5.14 2.16; O14 -0.10 -3.11 2.28; Si15 -1.34 -3.63 1.30; H16 -2.57 -3.31 2.07; Si(s) 2.49 0.48 -0.04; Si(s) 1.32 -2.97 -0.10; Pt(s) -0.98 -3.13 -1.01; Si(s) -1.13 -5.61 0.06"}, "run_times": ["a search for a fragment's poses with the learned potential PET-MAD (112 atoms): 359 s on 16 vCPUs (AMD EPYC).", "relaxations with a learned potential, and not DFT (112 atoms): 27 s on one shared H100.", "rev-vdW-DF2 relaxation of a slab, 5 runs (96 to 112 atoms): 43 to 141 s each on 16 vCPUs (AMD EPYC).", "rev-vdW-DF2 single point on a slab, with a search for lower electronic states, 4 runs (96 to 112 atoms): 25 to 342 s each on 16 vCPUs (AMD EPYC).", "r²SCAN+rVV10 single point on a slab, with a search for lower electronic states, 2 runs (96 to 112 atoms): 136 to 137 s each on 16 vCPUs (AMD EPYC).", "optB88-vdW single point on a slab, with a search for lower electronic states, 2 runs (96 to 112 atoms): 42 to 57 s each on 16 vCPUs (AMD EPYC).", "RPBE single point on a slab, with a search for lower electronic states, 2 runs (96 to 112 atoms): 25 to 32 s each on 16 vCPUs (AMD EPYC).", "rev-vdW-DF2 force constants of an adsorbate by finite differences in the DFT code, 3 runs (112 atoms): 516 to 704 s each on 16 vCPUs (AMD EPYC)."]}